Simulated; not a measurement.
{"formula": "K2Hg(BrO3)2(NO3)2", "space_group": "Pnnm", "property": "electric field gradients and quadrupole couplings", "method": {"name": "r²SCAN", "program": "dft", "known_error": "These runs use's own PAW data, which differ from the ground state's."}, "notes": ["The gradients are for atoms at rest. Vzz is the tensor's principal value of largest size. A coupling is the size of eQVzz/h, for the isotope's tabulated quadrupole moment Q (Stone, IAEA, INDC(NDS)-0833, 2021). A site's number counts its element's sites in the structure's order.", "Spin–orbit coupling is left out, which can move the gradients at and beside Hg. In our tests it moved some heavy elements' by next to nothing, and Bi's in Bi₂Se₃ by over half.", "We haven't compared a gradient at Hg with measurement, so the known error doesn't cover it.", "The remaining notes are on the crystal's structure and ground state.", "The gap in r²SCAN is typically 20 to 30% too narrow, by our tests."], "caution": "Some of these results are doubtful; see the notes after them.", "structure": {"cell": {"a": 7.245, "b": 14.166, "c": 5.589}, "sites": [["K", "4g", 0.2511, 0.2793, 0], ["Hg", "2a", 0, 0, 0], ["N", "4g", 0.3722, 0.9142, 0], ["Br", "4g", 0.2634, 0.6165, 0], ["O", "4g", 0.1566, 0.7189, 0], ["O", "4g", 0.4726, 0.1218, 0], ["O", "8h", 0.0906, 0.1255, 0.2683], ["O", "8h", 0.2088, 0.4331, 0.3061]], "relaxed_in": "r²SCAN", "starting_structure": "a measured one from the Crystallography Open Database"}, "values": {"sites": {"K": {"Vzz_1e21_V_per_m2": -0.86, "asymmetry": 0.52, "isotope": "39K", "quadrupole_coupling_size_MHz": 1.26, "highest_NQR_line_MHz": 0.658}, "Hg": {"Vzz_1e21_V_per_m2": 2.95, "asymmetry": 0.01, "Vzz_axis": "at 74° to its shortest bond (to O)", "isotope": "201Hg", "quadrupole_coupling_size_MHz": 27.6, "highest_NQR_line_MHz": 13.8}, "N": {"Vzz_1e21_V_per_m2": -0.27, "asymmetry": 0.49, "isotope": "14N", "quadrupole_coupling_size_MHz": 0.134, "highest_NQR_line_MHz": 0.117}, "Br": {"Vzz_1e21_V_per_m2": -44.2, "asymmetry": 0.05, "isotope": "79Br", "quadrupole_coupling_size_MHz": 330, "highest_NQR_line_MHz": 165}, "O1": {"Vzz_1e21_V_per_m2": 19.6, "asymmetry": 0.07, "isotope": "17O", "quadrupole_coupling_size_MHz": 12.1, "highest_NQR_line_MHz": 3.63}, "O2": {"Vzz_1e21_V_per_m2": 20.7, "asymmetry": 0.99, "isotope": "17O", "quadrupole_coupling_size_MHz": 12.8, "highest_NQR_line_MHz": 3.39}, "O3": {"Vzz_1e21_V_per_m2": 19.0, "asymmetry": 0.17, "isotope": "17O", "quadrupole_coupling_size_MHz": 11.8, "highest_NQR_line_MHz": 3.52}, "O4": {"Vzz_1e21_V_per_m2": 21.0, "asymmetry": 0.66, "isotope": "17O", "quadrupole_coupling_size_MHz": 13.0, "highest_NQR_line_MHz": 3.64}}}, "ground_state": {"method": "r²SCAN", "program": "dft", "energy_above_hull_meV_per_atom": 141, "magnetic_order": "none"}, "notes_on_the_results": {"notes": ["Among the atoms of Hg, Vzz lies along 2 different directions.", "Where the asymmetry is near 1, Vzz's sign and axis say little."]}, "run_times": {"this_property": ["r²SCAN single point with electric field gradients (38 atoms, 64 k-points): 40 s on 4 vCPUs (Intel Xeon)."]}}